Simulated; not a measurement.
{"formula": "Sc3CuZn3", "space_group": "Imm2", "property": "magnetic ground state among collinear orders", "method": {"name": "r²SCAN", "program": "dft", "known_error": "On metals with no moment on V to Ni or in an f shell in our tests, it told rightly whether a magnet has a net moment or is an antiferromagnet in 4 of 7, gave moments to 7 of 18 that have no magnetic order, and made weak magnets' moments several times too large. Its competing phases and elements may have used any of our builds. Put on one zero, their energies agreed within 0.13 meV per atom in nine of ten, but about one magnetic run in fifty ended in another state."}, "notes": ["The moments are spins alone, and a site's is that within a sphere whose radius is about 0.4 of its atom's shortest bond.", "A label such as Sc1 counts that element's sites, in the structure's order.", "The polarisation is averaged over about 0.1 eV."], "caution": "Some of these results are doubtful; see the notes after them.", "structure": {"cell": {"a": 3.264, "b": 4.262, "c": 18.035}, "sites": [["Sc", "2a", 0, 0, 0], ["Sc", "2a", 0, 0, 0.3882], ["Sc", "2b", 0, 0.5, 0.1861], ["Cu", "2b", 0, 0.5, 0.6237], ["Zn", "2a", 0, 0, 0.5505], ["Zn", "2a", 0, 0, 0.8322], ["Zn", "2b", 0, 0.5, 0.7569]], "relaxed_in": "r²SCAN", "starting_structure": "a calculated one from the Alexandria database"}, "values": {"magnetic_order": "ferromagnetic", "kind_of_order_is_decided_in_this_method": true, "net_moment_μB_per_formula_unit": 0.77, "magnetisation_T": 0.072, "site_moments_μB": {"Sc1": 0.18, "Sc2": 0.22}, "spin_polarisation_at_fermi_level_percent": 20, "list_of_orders": [{"order": "parallel spins", "energy_meV_per_magnetic_atom": 0}, {"order": "spins opposed in all of the Sc1–Sc2 pairs at 7.00 Å (0.2 μB on only half of the Sc)", "energy_meV_per_magnetic_atom": 8.7}, {"order": "no moments", "energy_meV_per_magnetic_atom": 13.3}]}, "ground_state": {"method": "r²SCAN", "program": "dft", "energy_above_hull_meV_per_atom": 59}, "notes_on_the_results": {"notes": ["By their coarse meshes of k-points, the list's energies can be several meV off.", "DFT often gives a metal weak moments that the real one lacks, so this one's may not be real.", "This is the lowest state found from 11 collinear starts. The list's distances and energies, per magnetic atom, are from rougher runs with fewer k-points, on the structure relaxed from parallel spins. With the two compared states relaxed and with the full k-points, the best other state lies 6.8 meV per magnetic atom higher. The atoms that count as magnetic here are 2/3 of the Sc."]}}